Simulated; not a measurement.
{"formula": "Sr2LaTaN4", "space_group": "Pmn2_1", "property": "effective masses", "method": {"name": "r²SCAN without spin–orbit coupling or phonons, as the bare bands' conductivity masses, averaged over each edge's carriers at 300 K", "program": "The DFT code and BoltzTraP2 26.3.1", "known_error": "In our tests against HSE06 with spin–orbit coupling, r²SCAN's mean masses were 8% off for the electrons of 12 semiconductors and 13% off for the holes of nine, which were mostly too light."}, "notes": ["A carrier's mass is the harmonic mean over directions.", "The distance to the next band is the least at one k-point, among the states within 0.1 eV of the edge.", "Coordinates of k are in the reciprocal axes of the conventional cell.", "The remaining notes are on the crystal's structure and ground state.", "The gap in r²SCAN is typically 20 to 30% too narrow, by our tests."], "structure": {"cell": {"a": 7.745, "b": 7.073, "c": 5.701}, "sites": [["Sr", "4b", 0.2449, 0.167, 0], ["La", "2a", 0, 0.3609, 0.4941], ["Ta", "2a", 0, 0.6735, 0.9721], ["N", "2a", 0, 0.405, 0.0621], ["N", "2a", 0, 0.6662, 0.6345], ["N", "4b", 0.2183, 0.8053, 0.0495]], "relaxed_in": "r²SCAN", "starting_structure": "a calculated one from the Alexandria database"}, "values": {"electron_mass_mₑ": 1.0, "electron_masses_by_direction_mₑ": {"along c": 0.68, "along b": 1.1, "along a": 1.5}, "electron_density_of_states_mass_mₑ": 1.2, "effective_density_of_conduction_states_at_300_K_per_cm3": 3.1e+19, "conduction_bottom_at": "zone-boundary point k = (0, 0.5, 0)", "distance_to_the_next_conduction_band_eV": 0.23, "hole_mass_mₑ": 2.3, "hole_masses_by_direction_mₑ": {"along a": 1.1, "along c": 2.6, "along b": 42}, "hole_density_of_states_mass_mₑ": 4.2, "effective_density_of_valence_states_at_300_K_per_cm3": 2.1e+20, "valence_top_at": "Γ", "distance_to_the_next_valence_band_eV": 0.14}, "ground_state": {"method": "r²SCAN", "program": "dft", "energy_above_hull_meV_per_atom": 18, "magnetic_order": "none"}, "notes_on_the_results": {"notes": ["The valence band comes within 0.02 eV of its top at the zone-boundary point k = (0, 0.5, 0) too."]}, "run_times": {"this_property": ["r²SCAN single point with band energies, 2 runs (16 atoms, 36 k-points): 27 s (bands at 39 k-points) and 34 s (bands at 27 k-points) on 4 vCPUs (AMD EPYC).", "r²SCAN single point with band energies, 4 runs (16 atoms, 36 k-points): from 25 s (bands at 172 k-points) to 42 s (bands at 320 k-points) on 16 vCPUs (AMD EPYC), summing to 2.2 min.", "BoltzTraP2, band interpolation and Boltzmann transport (16 atoms, 7 bands, 458 irreducible k-points): 11 s on 4 vCPUs (Intel Xeon).", "Together these used 40 vCPU-minutes."]}}